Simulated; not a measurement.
{"formula": "HfZrPt2", "space_group": "Amm2", "property": "Bader charges", "method": {"name": "r²SCAN, with Bader's analysis of the density", "program": "our DFT code", "known_error": "In our tests on over 100 crystals, our DFT code's and VASP's mean charges of an element differed by 0.01 e in the median, and by about 0.3 e at most, in perchlorates, where our DFT code's match a calculation with all the electrons."}, "notes": ["A Bader charge is not an oxidation state: in a salt it's usually smaller, and in an alloy it also counts how the atoms share the space.", "Our own script averages the atoms' charges, and gives any maximum of the density on a bond between two like atoms of a non-metal or metalloid to those atoms.", "Electrons between the atoms, as in an electride, count as an atom's unless the density has a maximum there.", "The values leave out spin–orbit coupling."], "values": {"mean_charges_e": {"Hf": 1.84, "Zr": 1.8, "Pt": -1.82}, "mean_basin_volumes_Å3": {"Hf": 13.3, "Zr": 13.2, "Pt": 24.5}}, "structure": {"cell": {"a": 4.278, "b": 3.411, "c": 10.36}, "sites": [["Hf", "2a", 0, 0, 0], ["Zr", "2b", 0.5, 0, 0.2832], ["Pt", "2a", 0, 0, 0.7336], ["Pt", "2b", 0.5, 0, 0.5487]], "relaxed_in": "r²SCAN", "starting_structure": "a calculated one from the Open Quantum Materials Database"}, "ground_state": {"method": "r²SCAN", "program": "our DFT code", "energy_above_hull_meV_per_atom": 1, "magnetic_order": "none"}, "run_times": {"this_property": ["Our DFT code, r²SCAN single point with Bader charges (4 atoms, 3,000 k-points): 64 s on 4 vCPUs (AMD EPYC)."]}}